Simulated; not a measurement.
{"formula": "Na2MgPb", "space_group": "P6_3/mmc", "property": "orbital make-up of the electronic states", "method": {"name": "r²SCAN, with Löwdin's projections of the states", "program": "our DFT code", "known_error": "In our tests on 61 crystals, our DFT code and VASP agreed within 0.05 eV on a centre and 1 point on a share nine times in ten, but another choice of orbitals often changes a share by 10 to 60% of itself, and typically moves a centre by 0.1 eV, or by 0.3 for an early metal's d and 0.7 for a metal's p."}, "notes": ["Our DFT code projects the states on free atoms' orbitals, made orthogonal by Löwdin's method, and our own script averages over energy, so counts and shares are approximate.", "A shell's centre is the mean energy of the middle 80% of its filled states, over all its element's atoms, and its marks are the means around their 10% and 90% points. Its count includes its share of the bonds, so a formally empty shell has one too.", "Energies are from the Fermi level, and states are counted down to −17 eV. A shell may have gaps between its marks, so its centre is a mean and needn't be a level. Weight in a distant band can pull a mark far out, and the centre too.", "Densities of states are of both spins, and are converged to about 5%, except beside narrow peaks and in dips. Those at the Fermi level are averaged over about 0.1 eV, so beside a steep edge they take in its tail.", "The rest of the states lies in shells that aren't named, such as most elements' outer s, or in no orbital, as between the atoms. Most metals' empty p shells aren't projected on, so their neighbours' counts and shares take in part of that weight.", "These states are calculated without spin–orbit coupling, which would split Pb 6p."], "caution": "The crystal's structure or ground state is in some doubt; see the notes after the results.", "values": {"filled_shells": {"Pb 6s": {"electrons_per_atom": 1.7, "centre_eV": -8.52, "lower_mark_eV": -8.8, "upper_mark_eV": -6.2}, "Pb 6p": {"electrons_per_atom": 4.3, "centre_eV": -1.58, "lower_mark_eV": -3.3, "upper_mark_eV": -0.6}}, "states_at_the_fermi_level_per_eV_per_atom": 0.016, "mean_states_per_eV_per_atom_in_ranges_from_the_fermi_level": {"−1.5 to 0 eV": 0.47, "−0.3 to 0 eV": 0.12, "0 to 0.3 eV": 0.01, "0 to 1.5 eV": 0.23}, "shares_at_the_fermi_level_percent": {"Pb 6p": 93, "Pb 6s": 1, "the rest": 7}, "states_at_the_fermi_level_per_eV_per_atom_of_its_element": {"Pb 6s": 0.0, "Pb 6p": 0.06}}, "structure": {"cell": {"a": 5.094, "c": 10.13}, "sites": [["Na", "4f", "1/3", "2/3", 0.5803], ["Mg", "2b", 0, 0, 0.25], ["Pb", "2c", "1/3", "2/3", 0.25]], "relaxed_in": "r²SCAN", "starting_structure": "a measured one from the Crystallography Open Database"}, "ground_state": {"method": "r²SCAN", "program": "our DFT code", "energy_above_hull_meV_per_atom": 0, "magnetic_order": "none"}, "notes_on_the_results": {"notes": ["Within 1.5 eV of the Fermi level the density of states, per eV and atom and averaged over about 0.1 eV, is highest (0.83) at −0.80 eV. It stays above half of that from −1.53 to −0.58 eV, which reaches beyond those 1.5 eV. Within 1.5 eV of the Fermi level it is lowest (0.009) at +0.15 eV.", "The remaining notes are on the crystal's structure and ground state.", "An estimate puts this formula's other structure higher. It rests on a stored DFT result in our DFT code's r²SCAN+rVV10, shifted by a fit to the scale of our DFT code's r²SCAN. Only the shift depends on a structure that a learned potential relaxed.", "The ground state's bands, in r²SCAN, touch or overlap only slightly, and that functional can close a real gap."]}, "run_times": {"this_property": ["Our DFT code, r²SCAN single point with density of states (8 atoms, 256 k-points, 1,575-point k-mesh for the density of states): 10 s on 16 vCPUs (AMD EPYC)."]}}